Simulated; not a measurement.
{"formula": "K6InSb3", "space_group": "P1", "property": "Mössbauer parameters", "of": {"nucleus": "121Sb"}, "method": {"name": "r²SCAN+rVV10", "program": "dft", "known_error": "In our tests its isomer shifts missed 16 measured ones by 0.5 mm/s on average, and its quadrupole couplings missed 83 measured ones of various elements, three of them Sb's, by 10% in the median."}, "notes": ["The parameters are for atoms at rest. Velocities are for the γ ray of 37.13 keV. The coupling is eQVzz, for the ground level's tabulated quadrupole moment Q of −543 mb (Stone, IAEA, INDC(NDS)-0833, 2021). A site's number counts its element's sites in the structure's order.", "The isomer shift is against InSb, from the density at the nucleus by a straight line that is fitted to the measured shifts of 16 sites. In our tests that line put InSb itself at +0.47 mm/s, and not at zero. How well it ranks similar crystals hasn't been tested.", "Spin–orbit coupling is left out, which can move the gradients at and beside In and Sb. In our tests it moved some heavy elements' by next to nothing, and Bi's in Bi₂Se₃ by over half.", "The remaining notes are on the crystal's structure and ground state.", "Without spin–orbit coupling, a narrow gap in r²SCAN+rVV10 of a compound of Sb, Te, Hg or Tl can be too wide as well as too narrow.", "With spin–orbit coupling a gap in r²SCAN+rVV10 is usually too narrow, so it needn't be nearer the real one than the gap without."], "values": {"sites": {"Sb1": {"isomer_shift_mm_per_s": 0.73, "quadrupole_coupling_mm_per_s": -9.82, "Vzz_1e21_V_per_m2": 22.4, "asymmetry": 0.57, "Vzz_axis": "towards a neighbouring In"}, "Sb2": {"isomer_shift_mm_per_s": 0.65, "quadrupole_coupling_mm_per_s": -10.38, "Vzz_1e21_V_per_m2": 23.7, "asymmetry": 0.58, "Vzz_axis": "towards a neighbouring In"}, "Sb3": {"isomer_shift_mm_per_s": 0.8, "quadrupole_coupling_mm_per_s": -11.05, "Vzz_1e21_V_per_m2": 25.2, "asymmetry": 0.42, "Vzz_axis": "along a (towards a neighbouring In)"}, "Sb4": {"isomer_shift_mm_per_s": 0.7, "quadrupole_coupling_mm_per_s": -10.41, "Vzz_1e21_V_per_m2": 23.7, "asymmetry": 0.54, "Vzz_axis": "towards a neighbouring In"}, "Sb5": {"isomer_shift_mm_per_s": 0.66, "quadrupole_coupling_mm_per_s": -9.43, "Vzz_1e21_V_per_m2": 21.5, "asymmetry": 0.64, "Vzz_axis": "towards a neighbouring In"}, "Sb6": {"isomer_shift_mm_per_s": 0.67, "quadrupole_coupling_mm_per_s": -9.69, "Vzz_1e21_V_per_m2": 22.1, "asymmetry": 0.6, "Vzz_axis": "towards a neighbouring In"}}, "mean_isomer_shift_mm_per_s": 0.7}, "structure": {"cell": {"a": 9.584, "b": 9.617, "c": 10.494, "alpha": 72.46, "beta": 81.04, "gamma": 60.39}, "sites": [["K", "1a", 0, 0, 0], ["K", "1a", 0.0103, 0.7555, 0.7277], ["K", "1a", 0.0662, 0.4661, 0.4691], ["K", "1a", 0.1087, 0.3223, 0.8292], ["K", "1a", 0.3263, 0.8979, 0.4914], ["K", "1a", 0.3546, 0.6096, 0.2628], ["K", "1a", 0.3851, 0.6361, 0.8721], ["K", "1a", 0.5993, 0.1182, 0.8556], ["K", "1a", 0.6372, 0.1412, 0.4875], ["K", "1a", 0.6938, 0.6439, 0.9942], ["K", "1a", 0.7098, 0.8524, 0.2683], ["K", "1a", 0.9649, 0.2447, 0.2677], ["In", "1a", 0.342, 0.2819, 0.1253], ["In", "1a", 0.6785, 0.4523, 0.6229], ["Sb", "1a", 0.0564, 0.5847, 0.0993], ["Sb", "1a", 0.3399, 0.9944, 0.114], ["Sb", "1a", 0.3713, 0.4832, 0.6119], ["Sb", "1a", 0.6369, 0.2754, 0.1265], ["Sb", "1a", 0.7036, 0.7242, 0.6373], ["Sb", "1a", 0.9566, 0.15, 0.6356]], "relaxed_in": "r²SCAN+rVV10", "starting_structure": "a guess, made by putting other elements into another crystal's structure, and relaxing or resizing it with learned potentials"}, "ground_state": {"method": "r²SCAN+rVV10", "program": "dft", "energy_above_hull_meV_per_atom": 0, "magnetic_order": "none"}, "notes_on_the_results": {"notes": ["By Löwdin's projections, Sb2's valence shell holds 1.69 s and 4.43 p electrons, of which the p orbital along the axis of Vzz holds 1.22 electrons, and the two across it 1.60 each on average; Sb3's valence shell holds 1.68 s and 4.48 p electrons, of which the p orbital along the axis of Vzz holds 1.23 electrons, and the two across it 1.63 each on average; Sb4's valence shell holds 1.68 s and 4.44 p electrons, of which the p orbital along the axis of Vzz holds 1.22 electrons, and the two across it 1.61 each on average. These counts move charge from anions to cations, so they compare only between sites with like neighbours, and to about 0.03 electron. In our tests such counts followed large changes of a gradient, but not always those of about 10%. In a few test crystals an s electron was worth about −19 mm/s of shift, and a p electron +1."]}, "run_times": {"this_property": ["r²SCAN+rVV10 single point with electric field gradients (20 atoms, 60 k-points): 68 s on 16 vCPUs (Intel Xeon).", "r²SCAN+rVV10 single point (20 atoms, 60 k-points): 1.9 min on 16 vCPUs (Intel Xeon).", "Together these used 49 vCPU-minutes."]}}